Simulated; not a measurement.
{"formula": "Sr2AuZn", "space_group": "P2_1/m", "property": "orbital make-up of the electronic states", "method": {"name": "r²SCAN, with Löwdin's projections of the states", "program": "our DFT code", "known_error": "In our tests on 61 crystals, our DFT code and VASP agreed within 0.05 eV on a centre and 1 point on a share nine times in ten, but another choice of orbitals often changes a share by 10 to 60% of itself, and typically moves a centre by 0.1 eV, or by 0.3 for an early metal's d and 0.7 for a metal's p."}, "notes": ["Our DFT code projects the states on free atoms' orbitals, made orthogonal by Löwdin's method, and our own script averages over energy, so counts and shares are approximate.", "A shell's centre is the mean energy of the middle 80% of its filled states, over all its element's atoms, and its marks are the means around their 10% and 90% points. Its count includes its share of the bonds, so a formally empty shell has one too.", "In our tests against measurement (in arXiv:1505.05245 and arXiv:2007.11150), r²SCAN put the d states of Zn and Cd 1.6 to 3.2 eV too high.", "Energies are from the Fermi level, and states are counted down to −12 eV, or −17 for Zn 3d. A shell may have gaps between its marks, so its centre is a mean and needn't be a level. Weight in a distant band can pull a mark far out, and the centre too.", "Densities of states are of both spins, and are converged to about 5%, except beside narrow peaks and in dips. Those at the Fermi level are averaged over about 0.1 eV, so beside a steep edge they take in its tail.", "The empty d shell of Sr is projected on for the shares, and not for the counts.", "The d shell of Sr is wide enough to take in part of the neighbours' states, so its weight at the Fermi level can be too high.", "These states are calculated without spin–orbit coupling, which would split Au 5d."], "caution": "Some of these results are doubtful; see the notes after them.", "values": {"filled_shells": {"Au 5d": {"electrons_per_atom": 9.8, "centre_eV": -4.76, "lower_mark_eV": -5.2, "upper_mark_eV": -4.5}, "Zn 3d": {"electrons_per_atom": 10.0, "centre_eV": -7.52, "lower_mark_eV": -7.6, "upper_mark_eV": -7.4}}, "states_at_the_fermi_level_per_eV_per_atom": 0.63, "mean_states_per_eV_per_atom_in_ranges_from_the_fermi_level": {"−1.5 to 0 eV": 0.44, "−0.3 to 0 eV": 0.62, "0 to 0.3 eV": 0.74, "0 to 1.5 eV": 0.9}, "shares_at_the_fermi_level_percent": {"Sr 4d": 57, "Au 5d": 2, "the rest": 41}, "states_at_the_fermi_level_per_eV_per_atom_of_its_element": {"Sr 4d": 0.71, "Au 5d": 0.046, "Zn 3d": 0.004}}, "structure": {"cell": {"a": 6.261, "b": 4.566, "c": 8.974, "beta": 109.03}, "sites": [["Sr", "2e", 0.2075, 0.25, 0.4269], ["Sr", "2e", 0.7193, 0.25, 0.9309], ["Au", "2e", 0.1626, 0.25, 0.7809], ["Zn", "2e", 0.656, 0.25, 0.2794]], "relaxed_in": "r²SCAN", "starting_structure": "a calculated one from the Alexandria database"}, "ground_state": {"method": "r²SCAN", "program": "our DFT code", "energy_above_hull_meV_per_atom": 5, "magnetic_order": "none"}, "notes_on_the_results": {"notes": ["Within 1.5 eV of the Fermi level the density of states, per eV and atom and averaged over about 0.1 eV, is highest (1.08) at +0.95 eV. Within 1.5 eV of the Fermi level it is lowest (0.29) at the lower end of that range.", "The rest of the states lies in shells that aren't named, such as most elements' outer s, or in no orbital, as between the atoms. At the Fermi level it is so large that the named shells are a poor description. Most metals' empty p shells aren't projected on, so their neighbours' counts and shares take in part of that weight."]}, "run_times": {"this_property": ["Our DFT code, r²SCAN single point with density of states, 2 runs (8 atoms, 240 k-points, 1,320-point k-mesh for the density of states): 37 to 40 s each on 16 vCPUs (AMD EPYC).", "Of these, the runs added for the analysis of the shells (methods run: r²SCAN) used 9.9 vCPU-minutes.", "Of these, the runs added for the analysis of the Fermi level (methods run: r²SCAN) used 11 vCPU-minutes.", "A calculation may also rest on runs that weren't added for it."]}}